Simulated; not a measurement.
{"formula": "Cu3Fe(PO4)4", "space_group": "Pm", "property": "electric field gradients and quadrupole couplings", "method": {"name": "r²SCAN+U (U = 3 eV on Cu and 2.5 eV on Fe)", "program": "dft", "known_error": "In our tests on 74 crystals, none a known magnet or with a U, 83 quadrupole couplings lay typically 10% from the measured ones, but small ones can be far off, and in four salts with nearly degenerate d orbitals Fe's Mössbauer splittings were mostly 1.6 to 3 times too large."}, "notes": ["The gradients are for atoms at rest. Vzz is the tensor's principal value of largest size. A coupling is the size of eQVzz/h, for the isotope's tabulated quadrupole moment Q (Stone, IAEA, INDC(NDS)-0833, 2021). A site's number counts its element's sites in the structure's order.", "The gradients are those of the magnetic state, whose order, uneven filling of the orbitals or slight distortion can give a site a gradient or an asymmetry that the structure's symmetry forbids. Where it makes a site's atoms differ, the largest is given. An NQR line leaves out the hyperfine field of that order, which would split it.", "The remaining notes are on the crystal's structure and ground state.", "r²SCAN+U can choose the wrong magnetic order, or give one to a crystal that really has none."], "caution": "Some of these results are doubtful; see the notes after them.", "values": {"sites": {"Cu1": {"Vzz_1e21_V_per_m2": -18.6, "asymmetry": 0.2, "Vzz_axis": "at 80° to its shortest bond (to O)", "isotope": "63Cu", "quadrupole_coupling_size_MHz": 99.0, "highest_NQR_line_MHz": 49.8}, "Cu2": {"Vzz_1e21_V_per_m2": -15.6, "asymmetry": 0.26, "Vzz_axis": "at 83° to its shortest bond (to O)", "isotope": "63Cu", "quadrupole_coupling_size_MHz": 82.9, "highest_NQR_line_MHz": 41.9}, "Cu3": {"Vzz_1e21_V_per_m2": -18.0, "asymmetry": 0.19, "Vzz_axis": "at 83° to its shortest bond (to O)", "isotope": "63Cu", "quadrupole_coupling_size_MHz": 95.5, "highest_NQR_line_MHz": 48.1}, "Fe": {"Vzz_1e21_V_per_m2": 8.57, "asymmetry": 0.17}, "P1": {"Vzz_1e21_V_per_m2": -0.21, "asymmetry": 0.61}, "P2": {"Vzz_1e21_V_per_m2": 1.47, "asymmetry": 0.83}, "P3": {"Vzz_1e21_V_per_m2": 2.79, "asymmetry": 0.67}, "P4": {"Vzz_1e21_V_per_m2": -0.74, "asymmetry": 0.2}, "O1": {"Vzz_1e21_V_per_m2": -12.3, "asymmetry": 0.76, "isotope": "17O", "quadrupole_coupling_size_MHz": 7.63, "highest_NQR_line_MHz": 2.1}, "O2": {"Vzz_1e21_V_per_m2": -11.5, "asymmetry": 0.86, "isotope": "17O", "quadrupole_coupling_size_MHz": 7.14, "highest_NQR_line_MHz": 1.93}, "O3": {"Vzz_1e21_V_per_m2": 11.0, "asymmetry": 0.89, "isotope": "17O", "quadrupole_coupling_size_MHz": 6.81, "highest_NQR_line_MHz": 1.83}, "O4": {"Vzz_1e21_V_per_m2": 11.6, "asymmetry": 0.86, "isotope": "17O", "quadrupole_coupling_size_MHz": 7.18, "highest_NQR_line_MHz": 1.94}, "O5": {"Vzz_1e21_V_per_m2": 8.87, "asymmetry": 0.36, "isotope": "17O", "quadrupole_coupling_size_MHz": 5.49, "highest_NQR_line_MHz": 1.61}, "O6": {"Vzz_1e21_V_per_m2": 11.3, "asymmetry": 0.76, "isotope": "17O", "quadrupole_coupling_size_MHz": 7.01, "highest_NQR_line_MHz": 1.93}, "O7": {"Vzz_1e21_V_per_m2": 9.43, "asymmetry": 0.19, "isotope": "17O", "quadrupole_coupling_size_MHz": 5.84, "highest_NQR_line_MHz": 1.74}, "O8": {"Vzz_1e21_V_per_m2": -11.6, "asymmetry": 0.89, "isotope": "17O", "quadrupole_coupling_size_MHz": 7.2, "highest_NQR_line_MHz": 1.94}, "O9": {"Vzz_1e21_V_per_m2": 11.1, "asymmetry": 0.7, "isotope": "17O", "quadrupole_coupling_size_MHz": 6.89, "highest_NQR_line_MHz": 1.92}, "O10": {"Vzz_1e21_V_per_m2": -11.3, "asymmetry": 0.64, "isotope": "17O", "quadrupole_coupling_size_MHz": 6.99, "highest_NQR_line_MHz": 1.96}, "O11": {"Vzz_1e21_V_per_m2": 11.6, "asymmetry": 0.77, "isotope": "17O", "quadrupole_coupling_size_MHz": 7.19, "highest_NQR_line_MHz": 1.97}, "O12": {"Vzz_1e21_V_per_m2": 8.84, "asymmetry": 0.22, "isotope": "17O", "quadrupole_coupling_size_MHz": 5.47, "highest_NQR_line_MHz": 1.63}}}, "structure": {"cell": {"a": 5.05, "b": 5.94, "c": 9.917, "beta": 92.65}, "sites": [["Cu", "1a", 0, 0, 0], ["Cu", "1a", 0.2377, 0, 0.4976], ["Cu", "1b", 0.5039, 0.5, 0.8794], ["Fe", "1b", 0.8413, 0.5, 0.4015], ["P", "1a", 0.4245, 0, 0.8035], ["P", "1a", 0.8046, 0, 0.2933], ["P", "1b", 0.3237, 0.5, 0.5818], ["P", "1b", 0.9529, 0.5, 0.0802], ["O", "1a", 0.1078, 0, 0.3235], ["O", "1a", 0.1276, 0, 0.8286], ["O", "1a", 0.4546, 0, 0.6501], ["O", "1a", 0.7715, 0, 0.1378], ["O", "1b", 0.012, 0.5, 0.2318], ["O", "1b", 0.2718, 0.5, 0.7326], ["O", "1b", 0.6147, 0.5, 0.5578], ["O", "1b", 0.6507, 0.5, 0.0528], ["O", "2c", 0.0897, 0.3, 0.0126], ["O", "2c", 0.1576, 0.3082, 0.509], ["O", "2c", 0.5787, 0.1984, 0.8692], ["O", "2c", 0.6746, 0.2087, 0.3529]], "relaxed_in": "r²SCAN+U (U = 3 eV on Cu and 2.5 eV on Fe)", "starting_structure": "a calculated one from the Materials Project"}, "ground_state": {"method": "r²SCAN+U", "program": "dft", "energy_above_hull_meV_per_atom": 130, "magnetic_order": "ferromagnetic", "kind_of_order_is_decided_in_this_method": false}, "notes_on_the_results": {"notes": ["By Löwdin's projections, Cu1's d orbitals hold 9.14 electrons, and dxy + dx²−y² − (dxz + dyz)/2 − dz² is −0.74, with z along the axis of Vzz; Cu2's d orbitals hold 9.17 electrons, and dxy + dx²−y² − (dxz + dyz)/2 − dz² is −0.72, with z along the axis of Vzz; Cu3's d orbitals hold 9.15 electrons, and dxy + dx²−y² − (dxz + dyz)/2 − dz² is −0.75, with z along the axis of Vzz. These counts move charge from anions to cations, so they compare only between sites with like neighbours, and to about 0.03 electron. A positive imbalance makes Vzz more positive, but uneven p orbitals, which aren't counted, often outweigh it.", "At Fe, P1, P2, P3, P4, O1, O2, O3, O4, O5, O6, O7, O8, O9, O10, O11 and O12, a coarser mesh of k-points may change the gradient by up to a quarter, or by 0.04 × 10²¹ V/m² where it is small.", "Where the asymmetry is near 1, Vzz's sign and axis say little.", "The remaining notes are on the crystal's structure and ground state.", "The magnetic order is undecided, since the lowest states are too close to rank with confidence.", "The electrons with a U may settle in several states, and this is the lowest that a search found in this cell.", "The crystal comes out as a metal with its U, which suits insulators: a U favours moments, and an order of charges or orbitals that would open a gap can be missed."]}, "run_times": {"this_property": ["r²SCAN+U single point with electric field gradients, 2 runs (24 atoms, spin-polarised): 3.5 min (300 k-points) and 4.8 min (640 k-points) on 16 vCPUs (AMD EPYC).", "r²SCAN+U single point (24 atoms, 300 k-points, spin-polarised): 3.2 min on 16 vCPUs (AMD EPYC).", "Together these used 3.1 vCPU-hours."]}}